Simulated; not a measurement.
{"formula": "KIn2PuCl6", "space_group": "R3", "property": "relaxed structure and formation energy", "method": {"name": "r²SCAN+rVV10", "program": "dft", "known_error": "On compounds of Pa to Cm in our tests, with or without rVV10, it missed over 50 measured formation enthalpies by 0.07 to 0.08 eV per atom and 147 volumes by 2.2% on average."}, "notes": ["A learned potential took the relaxation's first steps, and DFT finished it. No distortion of lower symmetry was looked for, except any that an order of spins or orbitals brings, so the crystal may be unstable against one.", "The values with spin–orbit coupling rest on a further run, with no atom moved and the spins started along c. All the others leave it out. With Pa to Cm we haven't tested the coupling's effect on the formation energy against measurement, and it can differ much between functionals and between programs.", "The hull is built from a list of measured and predicted phases of these elements, in the same method. Most of those were relaxed by a learned potential and then loosely by DFT, which in a few left the potential's cell as it was.", "In our tests the cohesive energies of Th to Cm missed by up to 1 eV per atom.", "The density takes Pu's mass number as 244.", "A label such as In1 counts that element's sites, in the structure's order.", "The formation energy is relative to bcc K, fcc In, distorted δ-Pu (not its usual form, antiferromagnetic in r²SCAN+rVV10, unlike the real metal) and Cl₂ molecules.", "Our list of phases has no other structure of this formula, so none was compared.", "A partly filled 5f shell has several states in r²SCAN, and a calculation can end in one that is up to 0.1 eV per atom above the lowest, with another gap and another ranking of the magnetic orders.", "The moments on plutonium are the spins alone, without the orbital moment, which opposes the spin and is usually as large or larger. The real moments on plutonium, and their order, may be quite different, or they may vanish. With five 5f electrons plutonium's real moment is about 1 μB at most, and with six it is zero, so a larger spin here doesn't mean a larger real moment.", "Plutonium has no stable isotope, so this crystal is radioactive.", "Its gap is called direct or indirect in the zone of the magnetic cell, which is twice as large as the crystal's primitive cell and folds its bands. r²SCAN puts the filled 5f levels of plutonium too high and the empty ones too low, so the real gap may be much wider than r²SCAN's, as it was by 1.5 to 2 eV in our tests of three dioxides.", "With spin–orbit coupling a gap in r²SCAN+rVV10 is usually too narrow, so it needn't be nearer the real one than the gap without.", "r²SCAN+rVV10 can choose the wrong magnetic order, or give one to a crystal that really has none."], "caution": "Some of these results are doubtful; see the notes after them.", "structure": {"cell": {"a": 7.919, "c": 17.37}, "sites": [["K", "3a", 0, 0, 0], ["In", "3a", 0, 0, 0.2373], ["In", "3a", 0, 0, 0.751], ["Pu", "3a", 0, 0, 0.519], ["Cl", "9b", 0.0115, 0.7459, 0.6226], ["Cl", "9b", 0.0736, 0.3347, 0.1128]], "relaxed_in": "r²SCAN+rVV10", "before_relaxation": {"source": "a calculated one from the Alexandria database", "space_group": "R3", "cell": {"a": 7.821, "c": 20.055}, "sites": [["K", "3a", 0, 0, 0], ["In", "3a", 0, 0, 0.2094], ["In", "3a", 0, 0, 0.714], ["Pu", "3a", 0, 0, 0.5084], ["Cl", "9b", 0.0209, 0.7431, 0.5976], ["Cl", "9b", 0.0738, 0.3443, 0.104]]}}, "values": {"formation_energy_eV_per_atom": -1.822, "energy_above_hull_meV_per_atom": 71, "cohesive_energy_eV_per_atom": 3.6, "band_gap_eV": 1.14, "gap_is_direct": true, "least_direct_gap_eV": 1.14, "density_g_per_cm3": 3.83, "volume_Å3_per_atom": 31.45, "magnetic_order": "antiferromagnetic", "kind_of_order_is_decided_in_this_method": false, "net_moment_μB_per_formula_unit": 0.0, "formation_energy_with_spin_orbit_eV_per_atom": -1.81, "band_gap_with_spin_orbit_eV": 0.99, "dimensions_of_bonding": 3, "is_polar": true, "nearest_neighbours_Å": {"Pu–Cl": 2.71, "K–Cl": 3.01, "In–Cl": 3.04}, "neighbours": {"K": "6 Cl (3 at 3.01 and 3 at 3.11 Å)", "In1": "6 Cl (3 at 3.17 and 3 at 3.24 Å)", "In2": "6 Cl (3 at 3.04 and 3 at 3.26 Å)", "Pu": "6 Cl (3 at 2.71 and 3 at 2.74 Å) [PuCl₆ octahedron, angles 81 to 100°]", "Cl1": "1 Pu at 2.74 Å, 1 K at 3.01 Å and 2 In at 3.04 and 3.17 Å", "Cl2": "1 Pu at 2.71 Å, 1 K at 3.11 Å and 2 In at 3.24 and 3.26 Å"}, "lowest_mixture_of_other_formulas": [{"formula": "In2PuCl5", "space_group": "Pnma", "share_of_atoms": 0.4, "formation_energy_eV_per_atom": -1.768, "structure_is_from": "Alexandria"}, {"formula": "K2PuCl5", "space_group": "Pnma", "share_of_atoms": 0.4, "formation_energy_eV_per_atom": -2.459, "structure_is_from": "the Materials Project"}, {"formula": "In7Cl9", "space_group": "Pa-3", "share_of_atoms": 0.178, "formation_energy_eV_per_atom": -1.137, "structure_is_from": "the Materials Project"}, {"formula": "In", "share_of_atoms": 0.022}], "energy_above_that_mixture_meV_per_atom": 71}, "notes_on_the_results": {"notes": ["The crystal's relaxation moved far from the starting structure.", "Through its 6 Cl, In1 shares edges with 3 Pu, and corners with 6 In (In–Cl–In 109 to 127°). Through its 6 Cl, In2 shares a face with 1 Pu, and corners with 6 In (In–Cl–In 109 to 127°) and 3 Pu. Through its 6 Cl, Pu shares a face with 1 In, edges with 3 In, and corners with 3 In. That count leaves out K.", "The magnetic order is undecided, since the lowest states are too close to rank with confidence. The spins lie 7.5 Å or more apart and hardly couple, so they would be paramagnetic at all but the lowest temperatures.", "In its magnetic order, a distortion strains the crystal by up to 0.6% and shifts atoms by up to 0.07 Å, which is averaged out in the structure that is given. Before that averaging, Pu has 6 Cl at 2.70 to 2.75 Å."]}, "run_times": {"relaxation_and_ground_state": ["The learned potential PET-OMat, first guess at the structure, which DFT may not use (10 atoms): 7 s on 4 vCPUs (AMD EPYC).", "r²SCAN+rVV10 single point, 2 runs (10 atoms, spin-polarised): 43 s (4×4×4 k-mesh, light settings) and 1.9 min (3×3×3 k-mesh) on 4 vCPUs (Intel Xeon).", "r²SCAN+rVV10 single point, 11 runs (spin-polarised): from 20 s (10 atoms, 128 k-points, light settings) to 5.4 min (20 atoms, 32 k-points, light settings) on 16 vCPUs (Intel Xeon), summing to 18 min.", "r²SCAN+rVV10 relaxation, 9 runs (spin-polarised): from 45 s (10 atoms, 5×5×5 k-mesh, 2 steps) to 80 min (20 atoms, 18 k-points, 23 steps) on 16 vCPUs (Intel Xeon), summing to 4.7 h.", "r²SCAN+rVV10 relaxation, with its SCF unconverged (20 atoms, 18 k-points, spin-polarised): 5.1 min on 16 vCPUs (Intel Xeon).", "r²SCAN+rVV10 single point with band energies, 3 runs (20 atoms, spin-polarised): from 3.5 min (12 k-points, bands at 14 k-points) to 21 min (108 k-points, bands at 52 k-points) on 16 vCPUs (Intel Xeon), summing to 42 min.", "r²SCAN+rVV10+SOC single point with band energies, 2 runs (20 atoms, 12 k-points): 9.0 min (bands at 14 k-points) and 55 min (with a search for the band edges over many further k-points) on 16 vCPUs (Intel Xeon).", "Together these used 110 vCPU-hours."]}}